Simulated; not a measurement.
{"formula": "Sc4AgP", "space_group": "F-43m", "property": "relaxed structure and formation energy", "method": {"name": "r²SCAN", "program": "dft", "known_error": "On alloys and other crystals with few anions or none in our tests, it missed measured formation enthalpies by 0.05 eV per atom and volumes by 1.5% on average. Its competing phases and elements may have used any of our builds. Put on one zero, their energies agreed within 0.13 meV per atom in nine of ten, but about one magnetic run in fifty ended in another state."}, "notes": ["A learned potential took the relaxation's first steps, and DFT finished it. No distortion of lower symmetry was looked for, except any that an order of spins or orbitals brings, so the crystal may be unstable against one.", "The hull is built from a list of measured and predicted phases of these elements, in the same method. Most of those were relaxed by a learned potential and then loosely by DFT, which in a few left the potential's cell as it was.", "In our tests the cohesive energies of 22 transition metals missed by 0.4 eV per atom on average, and a compound carries its elements' errors in proportion.", "The states at the Fermi level are averaged over about 0.1 eV.", "A label such as Sc1 counts that element's sites, in the structure's order.", "The formation energy is relative to hcp Sc (ferromagnetic in r²SCAN, unlike the real metal; the moments lower that metal by about 40 meV per Sc atom), fcc Ag and black P (measured enthalpies usually start from red P or else from white P, which lies higher).", "Our list of phases has no other structure of this formula, so none was compared."], "caution": "Some of these results are doubtful; see the notes after them.", "structure": {"cell": {"a": 12.515}, "sites": [["Sc", "16e", 0.109, 0.109, 0.109], ["Sc", "24f", 0.3151, 0, 0], ["Sc", "24g", 0.5624, 0.25, 0.25], ["Ag", "16e", 0.3346, 0.3346, 0.3346], ["P", "16e", 0.8952, 0.8952, 0.8952]], "relaxed_in": "r²SCAN", "before_relaxation": {"source": "a guess, made by putting other elements into another crystal's structure, and relaxing or resizing it with learned potentials", "space_group": "F-43m", "cell": {"a": 12.483}, "sites": [["Sc", "16e", 0.1096, 0.1096, 0.1096], ["Sc", "24f", 0.3133, 0, 0], ["Sc", "24g", 0.564, 0.25, 0.25], ["Ag", "16e", 0.3342, 0.3342, 0.3342], ["P", "16e", 0.8954, 0.8954, 0.8954]]}}, "values": {"formation_energy_eV_per_atom": -0.67, "energy_above_hull_meV_per_atom": 22, "cohesive_energy_eV_per_atom": 4.4, "band_gap_eV": 0.0, "states_at_fermi_level_per_eV_per_atom": 0.87, "unenhanced_sommerfeld_coefficient_mJ_per_K2_per_mol_of_atoms": 2.05, "density_g_per_cm3": 4.32, "volume_Å3_per_atom": 20.42, "magnetic_order": "ferromagnetic", "kind_of_order_is_decided_in_this_method": false, "net_moment_μB_per_formula_unit": 1.13, "dimensions_of_bonding": 3, "is_polar": false, "nearest_neighbours_Å": {"Sc–P": 2.62, "Sc–Ag": 2.94}, "neighbours": {"Sc1": "3 P at 2.68 Å, 3 Ag at 3.00 Å and 6 Sc (3 at 3.22 and 3 at 3.29 Å)", "Sc2": "2 Ag at 2.94 Å, 2 P at 3.22 Å and 10 Sc (2 at 3.22, 4 at 3.27 and 4 at 3.33 Å)", "Sc3": "2 P at 2.62 Å (157° apart), 2 Ag at 3.22 Å and 10 Sc (2 at 3.29, 4 at 3.32 and 4 at 3.33 Å)", "Ag": "9 Sc (3 at 2.94, 3 at 3.00 and 3 at 3.22 Å) and 3 Ag at 3.00 Å [icosahedron]", "P": "9 Sc (3 at 2.62, 3 at 2.68 and 3 at 3.22 Å)"}, "lowest_mixture_of_other_formulas": [{"formula": "Sc2Ag", "space_group": "Fd-3m", "share_of_atoms": 0.5, "formation_energy_eV_per_atom": -0.195, "structure_is_from": "Alexandria"}, {"formula": "Sc3P2", "space_group": "Pnma", "share_of_atoms": 0.278, "formation_energy_eV_per_atom": -1.425, "structure_is_from": "the Materials Project"}, {"formula": "Sc3P", "space_group": "Pnma", "share_of_atoms": 0.222, "formation_energy_eV_per_atom": -0.893, "structure_is_from": "the Materials Project"}], "energy_above_that_mixture_meV_per_atom": 22}, "notes_on_the_results": {"notes": ["Through its 3 P, Sc1 shares edges with 6 Sc, and corners with 12 Sc (Sc–P–Sc 77 to 146°). Through its 2 P, Sc2 shares edges with 2 Sc, and corners with 12 Sc (Sc–P–Sc 69 to 146°). Through its 2 P, Sc3 shares corners with 16 Sc (Sc–P–Sc 69 to 137°). That count leaves out Ag.", "The relaxed crystal is itself among the listed phases, one built by analogy with a form of Sc₄PtAg.", "The magnetic order is undecided, since the lowest states are too close to rank with confidence. DFT often gives a metal weak moments that the real one lacks, so this one's may not be real."]}, "run_times": {"relaxation_and_ground_state": ["The learned potential PET-MAD, first guess at the structure, which DFT may not use (24 atoms): 10 s on 4 vCPUs (AMD EPYC).", "r²SCAN single point, 4 runs (24 atoms): from 23 s (3×3×3 k-mesh, spin-polarised) to 42 s (4×4×4 k-mesh, spin-polarised, light settings) on 4 vCPUs, summing to 2.1 min.", "r²SCAN single point, 45 runs: from 18 s (24 atoms, 6×6×6 k-mesh) to 6.5 min (24 atoms, 4×4×4 k-mesh, spin-polarised, light settings) on 16 vCPUs, summing to 65 min.", "r²SCAN relaxation (24 atoms, 5×5×5 k-mesh, spin-polarised, 5 steps): 39 s on 16 vCPUs (AMD EPYC).", "r²SCAN single point with band energies, 3 runs (24 atoms, 6×6×6 k-mesh, spin-polarised): from 38 s (bands at 12 k-points) to 1.7 min (bands at 32 k-points) on 16 vCPUs, summing to 3.3 min.", "Together these used 19 vCPU-hours."]}}